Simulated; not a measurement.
{"material": "Mo₀.₅W₀.₅Te₂ on MoTeS", "family": "stacked monolayers of transition-metal dichalcogenides", "design": {"first": "MoTeS", "second": "Mo0.5W0.5Te2"}, "what": "The band offsets of one monolayer on another. The barrier for an electron is the second sheet's conduction edge less the first's, and for a hole the first's valence edge less the second's. Where a sheet's two faces are of different elements, the one named last faces the other sheet. A polar sheet's free structure may be given either way up. No sheet's stability was tested. Structures are Cartesian, in Å.", "method": "Each free sheet is relaxed in r²SCAN+rVV10 within its structure type, after a rough relaxation in PBEsol. Its band edges against the vacuum are HSE06's, with r²SCAN's shift by spin–orbit coupling. A slightly strained common cell, relaxed in r²SCAN+rVV10, adds the dipole that joining makes. It stands for a twisted or incommensurate stack, on which the spacing and binding depend. The sheets' mixing of states and screening of each other are left out, as are excitons, and an alloy is one ordered cell. All is in VASP, without spin polarisation.", "check_against_measurements": {"summary": "Five measured barriers for electrons, all between dichalcogenides of Mo, W or Pt, were missed by 0.07 eV on average, and the difference between two that share a sheet by 0.13 eV, against 0.29 for predicting no change. Three are differences of excitons' energies that neglect their binding, so are probably too small (Baranowski 2017, Catanzaro 2023, Zhao 2024), one is converted from a valence offset (Li 2021, with Goryca 2019's gaps), and the only one from tunnelling spectra was missed by 0.26 eV (Zhang 2025). No polar sheet, no sheet of Zr, Hf or Pd, and no gap or binding energy was checked.", "properties": {"barrier for electrons": {"bar": "missed, with only five measured junctions and four independent changes, where it asks for six of each (their error in a change was 0.13 eV, against 0.29 for predicting none)", "least_change_taken_as_resolved": "0.3 eV"}}, "failed": {"barrier for holes": "an error in a change of 1.12 eV, against a bar of 0.35 and 1.07 for predicting no change, mostly through three doubtful measurements among nine"}}, "warnings": ["The telluride alloy is in its prismatic form. Grown crystals with over about 8% of W are distorted semimetals instead (Rhodes et al., arXiv:1610.02480)."], "first": {"name": "MoTeS", "formula": "MoTeS", "structure_type": "trigonal prisms, like MoS₂", "edges_against_the_facing_vacuum_eV": {"r2SCAN": {"valence": -6.036, "conduction": -4.918}, "HSE06": {"valence": -6.316, "conduction": -4.807}, "HSE06_with_spin_orbit_shift": {"valence": -6.302, "conduction": -4.812}}, "edges_in_this_cell's_zone": ["0.06 Å⁻¹ from Γ", "K"], "gap_eV": 1.49, "least_direct_gap_eV": 1.747, "vacuum_rise_from_far_to_facing_side_eV": 1.564, "before_relaxing": {"symbols": ["S", "Mo", "Te"], "cell": [[3.1571, 0.0, 0.0], [-1.57855, 2.734129, 0.0], [0.0, 0.0, 17.622371]], "positions": [[-0.0, 1.822753, 7.0], [0.0, 0.0, 8.576602], [-0.0, 1.822753, 10.622371]]}, "relaxed": {"symbols": ["S", "Mo", "Te"], "cell": [[3.353592, 0.0, 0.0], [-1.676796, 2.904296, 0.0], [0.0, 0.0, 17.358721]], "positions": [[-0.0, 1.936197, 7.0], [-0.0, 0.0, 8.468787], [-0.0, 1.936197, 10.358721]]}}, "second": {"name": "Mo0.5W0.5Te2", "formula": "MoWTe4", "structure_type": "trigonal prisms, with the metals ordered in a 2×2 cell", "edges_against_the_facing_vacuum_eV": {"r2SCAN": {"valence": -4.936, "conduction": -3.776}, "HSE06": {"valence": -5.115, "conduction": -3.632}, "HSE06_with_spin_orbit_shift": {"valence": -4.917, "conduction": -3.631}}, "edges_in_this_cell's_zone": ["K", "K"], "gap_eV": 1.286, "least_direct_gap_eV": 1.286, "vacuum_rise_from_far_to_facing_side_eV": 0.0, "before_relaxing": {"symbols": ["Te", "Mo", "Te", "Te", "Mo", "Te", "Te", "W", "Te", "Te", "W", "Te"], "cell": [[7.1788, 0.0, 0.0], [-3.5894, 6.217023, 0.0], [0.0, 0.0, 17.58497]], "positions": [[0.0, 2.072341, 7.0], [0.0, 0.0, 8.792485], [0.0, 2.072341, 10.58497], [-1.7947, 5.180853, 7.0], [-1.7947, 3.108512, 8.792485], [-1.7947, 5.180853, 10.58497], [3.5894, 2.072341, 7.0], [3.5894, 0.0, 8.792485], [3.5894, 2.072341, 10.58497], [1.7947, 5.180853, 7.0], [1.7947, 3.108512, 8.792485], [1.7947, 5.180853, 10.58497]]}, "relaxed": {"symbols": ["Te", "Mo", "Te", "Te", "Mo", "Te", "Te", "W", "Te", "Te", "W", "Te"], "cell": [[7.086138, -5.8e-05, 0.0], [-3.543119, 6.136863, 0.0], [0.0, 0.0, 17.595592]], "positions": [[-0.000896, 2.045103, 7.0], [0.002971, 0.001715, 8.797796], [-0.000896, 2.045103, 10.595592], [-1.772456, 5.113535, 7.0], [-1.768588, 3.070147, 8.797796], [-1.772456, 5.113535, 10.595592], [3.544124, 2.046201, 7.002349], [-0.003405, 6.134897, 8.797796], [3.544124, 2.046201, 10.593243], [1.772564, 5.114632, 7.002349], [1.768154, 3.066465, 8.797796], [1.772564, 5.114632, 10.593243]]}}, "alignment": "type II, with electrons in MoTeS and holes in Mo₀.₅W₀.₅Te₂, 0.32 eV apart", "barriers_from_first_into_second_eV": {"electron": 0.962, "hole": -1.166}, "stack": {"principal_strains": [[0.0076, 0.0076], [-0.0074, -0.0074]], "spacing_A": 3.564, "rigid_binding_meV_per_A2": 18.03, "rise_of_second_sheet_by_the_dipole_eV": -0.22, "before_relaxing": {"symbols": ["S", "Mo", "Te", "S", "Mo", "Te", "S", "Mo", "Te", "S", "Mo", "Te", "S", "Mo", "Te", "S", "Mo", "Te", "S", "Mo", "Te", "S", "Mo", "Te", "S", "Mo", "Te", "S", "Mo", "Te", "S", "Mo", "Te", "S", "Mo", "Te", "S", "Mo", "Te", "Te", "Mo", "Te", "Te", "Mo", "Te", "Te", "W", "Te", "Te", "W", "Te", "Te", "Mo", "Te", "Te", "Mo", "Te", "Te", "W", "Te", "Te", "W", "Te", "Te", "Mo", "Te", "Te", "Mo", "Te", "Te", "W", "Te", "Te", "W", "Te"], "cell": [[12.182861, 0.0, 0.0], [-6.09143, 10.550768, 0.0], [0.0, 0.0, 24.446313]], "positions": [[-1.405715, 8.386508, 10.358721], [-2.811429, 9.73917, 8.889934], [-1.405715, 8.386508, 7.0], [1.874286, 7.574911, 10.358721], [0.468572, 8.927573, 8.889934], [1.874286, 7.574911, 7.0], [5.154287, 6.763313, 10.358721], [3.748573, 8.115975, 8.889934], [5.154287, 6.763313, 7.0], [8.434288, 5.951715, 10.358721], [7.028574, 7.304378, 8.889934], [8.434288, 5.951715, 7.0], [-0.468572, 5.140118, 10.358721], [-1.874286, 6.49278, 8.889934], [-0.468572, 5.140118, 7.0], [2.811429, 4.32852, 10.358721], [1.405715, 5.681183, 8.889934], [2.811429, 4.32852, 7.0], [6.09143, 3.516923, 10.358721], [4.685716, 4.869585, 8.889934], [6.09143, 3.516923, 7.0], [9.371431, 2.705325, 10.358721], [7.965717, 4.057988, 8.889934], [9.371431, 2.705325, 7.0], [0.468571, 1.893728, 10.358721], [-0.937143, 3.24639, 8.889934], [0.468571, 1.893728, 7.0], [3.748572, 1.08213, 10.358721], [2.342858, 2.434793, 8.889934], [3.748572, 1.08213, 7.0], [7.028573, 0.270533, 10.358721], [5.622859, 1.623195, 8.889934], [7.028573, 0.270533, 7.0], [4.217144, 10.009703, 10.358721], [8.90286, 0.811598, 8.889934], [4.217144, 10.009703, 7.0], [-4.685716, 9.198106, 10.358721], [0.0, 0.0, 8.889934], [-4.685716, 9.198106, 7.0], [5.3872, 1.928462, 17.446313], [6.398025, 3.686923, 15.648517], [5.3872, 1.928462, 13.850721], [-0.70423, 8.962306, 17.446313], [6.398024, 0.17, 15.648517], [-0.70423, 8.962306, 13.850721], [2.339249, 3.686923, 17.443964], [-2.73187, 8.962307, 15.648517], [2.339249, 3.686923, 13.85307], [2.339249, 0.17, 17.443964], [3.359561, 1.928461, 15.648517], [2.339249, 0.17, 13.85307], [-0.70423, 5.445385, 17.446313], [0.306595, 7.203846, 15.648517], [-0.70423, 5.445385, 13.850721], [-0.70423, 1.928461, 17.446313], [0.306594, 3.686923, 15.648517], [-0.70423, 1.928461, 13.850721], [8.430679, 7.203845, 17.443964], [9.450991, 1.928461, 15.648517], [8.430679, 7.203845, 13.85307], [8.430679, 3.686923, 17.443964], [-2.731869, 5.445384, 15.648517], [8.430679, 3.686923, 13.85307], [5.3872, 8.962307, 17.446313], [12.489455, 0.17, 15.648517], [5.3872, 8.962307, 13.850721], [5.3872, 5.445384, 17.446313], [6.398025, 7.203845, 15.648517], [5.3872, 5.445384, 13.850721], [8.430679, 0.17, 17.443964], [3.359561, 5.445384, 15.648517], [8.430679, 0.17, 13.85307], [2.339249, 7.203846, 17.443964], [3.359561, 8.962307, 15.648517], [2.339249, 7.203846, 13.85307]]}, "relaxed": {"symbols": ["S", "Mo", "Te", "S", "Mo", "Te", "S", "Mo", "Te", "S", "Mo", "Te", "S", "Mo", "Te", "S", "Mo", "Te", "S", "Mo", "Te", "S", "Mo", "Te", "S", "Mo", "Te", "S", "Mo", "Te", "S", "Mo", "Te", "S", "Mo", "Te", "S", "Mo", "Te", "Te", "Mo", "Te", "Te", "Mo", "Te", "Te", "W", "Te", "Te", "W", "Te", "Te", "Mo", "Te", "Te", "Mo", "Te", "Te", "W", "Te", "Te", "W", "Te", "Te", "Mo", "Te", "Te", "Mo", "Te", "Te", "W", "Te", "Te", "W", "Te"], "cell": [[12.182861, 0.0, 0.0], [-6.09143, 10.550768, 0.0], [0.0, 0.0, 24.520857]], "positions": [[-1.408468, 8.383524, 10.338429], [-2.812446, 9.73983, 8.881706], [-1.405532, 8.38651, 7.000526], [1.86918, 7.57764, 10.333886], [0.466878, 8.927846, 8.879631], [1.874388, 7.574651, 7.000226], [5.153426, 6.765514, 10.343369], [3.748743, 8.116498, 8.881095], [5.154204, 6.763382, 7.000815], [8.435562, 5.947951, 10.342862], [7.029359, 7.304702, 8.882153], [8.434565, 5.951929, 7.000695], [-0.466763, 5.137897, 10.331743], [-1.874278, 6.492261, 8.879669], [-0.468433, 5.140249, 7.0], [2.813919, 4.332689, 10.337081], [1.405869, 5.681728, 8.878813], [2.811184, 4.328674, 7.000235], [6.092981, 3.517522, 10.348076], [4.687435, 4.870772, 8.880317], [6.091404, 3.517057, 7.001094], [9.372519, 2.702843, 10.344429], [7.966396, 4.057041, 8.880559], [9.371773, 2.705547, 7.000729], [0.472697, 1.894896, 10.341583], [-0.936632, 3.244832, 8.880015], [0.468337, 1.893868, 7.000861], [3.750169, 1.083455, 10.345702], [2.343225, 2.43546, 8.880703], [3.748424, 1.082027, 7.000911], [7.025106, 0.270198, 10.345072], [5.622419, 1.624033, 8.880589], [7.028606, 0.270332, 7.000739], [4.214541, 10.010976, 10.345324], [8.90224, 0.810491, 8.880848], [4.217348, 10.009418, 7.001146], [-4.684955, 9.197228, 10.346247], [1.3e-05, -0.000475, 8.882941], [-4.68561, 9.198271, 7.001291], [5.388096, 1.928328, 17.520494], [6.397145, 3.68633, 15.714064], [5.389284, 1.927937, 13.900075], [-0.703216, 8.962381, 17.520782], [6.398921, 0.17084, 15.714177], [-0.698732, 8.966462, 13.906376], [2.337983, 3.686998, 17.518199], [-2.730955, 8.962951, 15.712354], [2.335977, 3.683025, 13.909901], [2.338265, 0.169858, 17.517918], [3.360044, 1.926899, 15.712931], [2.338353, 0.170866, 13.903542], [-0.703174, 5.445429, 17.520857], [0.306829, 7.20482, 15.715317], [-0.705374, 5.448029, 13.911579], [-0.703233, 1.928343, 17.520396], [0.305206, 3.686238, 15.71475], [-0.708086, 1.928816, 13.903779], [-3.753344, 7.203746, 17.517738], [9.450211, 1.929109, 15.713025], [-3.752634, 7.206728, 13.905699], [8.4295, 3.687184, 17.518086], [-2.733931, 5.445757, 15.713118], [8.426834, 3.688653, 13.904197], [5.388267, 8.96243, 17.520385], [0.305971, 0.16975, 15.712145], [5.389289, 8.960838, 13.90126], [5.388204, 5.445483, 17.520522], [6.397259, 7.203722, 15.712608], [5.388993, 5.441149, 13.902046], [8.429876, 0.169903, 17.518175], [3.359807, 5.443126, 15.71324], [8.431387, 0.17072, 13.90399], [2.338163, 7.203643, 17.518129], [3.361333, 8.962709, 15.712823], [2.341751, 7.200736, 13.91219]]}}, "run_times": ["r²SCAN+rVV10 relaxation of a free sheet in VASP, on 10×10 k-points (3 atoms): 472 s on 16 vCPUs (Intel Xeon).", "r²SCAN and HSE06 bands of a free sheet in VASP, on 18×18 k-points (3 atoms): 262 s on 16 vCPUs (Intel Xeon).", "r²SCAN bands of a free sheet with spin–orbit coupling in VASP, on 36×36 k-points (3 atoms): 470 s on 16 vCPUs (Intel Xeon).", "r²SCAN+rVV10 relaxation of a free sheet in VASP, on 5×5 k-points (12 atoms): 1,898 s on 16 vCPUs (Intel Xeon).", "r²SCAN and HSE06 bands of a free sheet in VASP, on 6×6 k-points (12 atoms): 557 s on 60 vCPUs (Intel Xeon).", "r²SCAN bands of a free sheet with spin–orbit coupling in VASP, on 6×6 k-points (12 atoms): 683 s on 60 vCPUs (Intel Xeon).", "r²SCAN+rVV10 search for the stack's spacing in VASP, on 2×2 k-points (75 atoms): 1,093 s on 60 vCPUs (Intel Xeon).", "r²SCAN+rVV10 relaxation of the stack in VASP, on 2×2 k-points (75 atoms): 1,048 s on 60 vCPUs (Intel Xeon).", "r²SCAN+rVV10 energy and dipole of the stack in VASP, on 2×2 k-points (75 atoms): 1,161 s on 60 vCPUs (AMD EPYC).", "r²SCAN+rVV10 energy and dipole of the stack's lower sheet in VASP, on 2×2 k-points (39 atoms): 275 s on 60 vCPUs (Intel Xeon).", "r²SCAN+rVV10 energy and dipole of the stack's upper sheet in VASP, on 2×2 k-points (36 atoms): 335 s on 60 vCPUs (Intel Xeon)."]}